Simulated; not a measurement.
{"molecule": "MoCl2(CO)2", "what": "How dicarbonyldichloromolybdenum ionises, takes up an electron and breaks into ions, in the gas", "formula": "C2Cl2MoO2", "ligands": {"CO": "carbonyl"}, "about": "Each species is calculated as one molecule in vacuum, in its lowest form found. Molecules are chosen to fill series, and some have never been made.", "series": ["The ions of MCl2(CO)2, in the gas", "The ions of MoCl2L2 (L neutral), in the gas", "The ions of MoClₙ(CO)2, in the gas", "The ions of MoCl2(CO)ₙ, in the gas", "Ions by the loss of Cl from MCl2(CO)2, in the gas", "Ions by the loss of Cl from MoCl2L2 (L neutral), in the gas", "Ions by the loss of Cl from MoCl2(CO)ₙ, in the gas", "Ions by the loss of CO from MCl2(CO)2, in the gas", "Ions by the loss of L from MoCl2L2 (L neutral), in the gas", "Ions by the loss of CO from MoClₙ(CO)2, in the gas", "Ions by the loss of CO from MoCl2(CO)ₙ, in the gas"], "method": {"program": "PySCF 2.15.1, with density fitting. Our own code converges most of its orbitals, by direct minimisation, moves the atoms, and does some of its sums in a faster order.", "structures": "Relaxed in ωB97X-D3(BJ) and def2-TZVP (def2-SVP on C and H past 12 atoms), with core potentials beyond Kr, and with diffuse s and p functions for an anion. Differences of its forces gave the harmonic vibrations. Hirshfeld's charges and spins rest on spherical, spin-restricted Hartree–Fock atoms in their ground configurations, with fractional fillings.", "search": "A neutral's shapes, conformers and spins were searched with the learned potential OrbMol-v2, and then with DFT. Each ion was relaxed in its likely spins, first in def2-SVP, from the neutral's structure, from forms that the potential proposed and, with up to 8 atoms, from stretched and bent ones. It's the lowest form that any start reached, even if its bonds changed. Other isomers weren't searched for, and may lie lower.", "energies": "Differences of single points on those structures, with all electrons and scalar relativity (X2C), in x2c-TZVPPall with diffuse s, p and d functions (on H, x2c-TZVPall with a diffuse s). Each electronic state is the lowest found in ωB97X-D3(BJ), and the other methods start from it. Open shells are unrestricted, and so is a singlet where that was found to lower it. The main method is ωB97M-V, whose VV10 term is added after convergence, and B2GP-PLYP is a double hybrid. Each species has the spin that is lowest in ωB97M-V, unless all three other functionals put another lower. PBE0, and r²SCAN more so, tend to spread a hole or an extra electron too widely, which makes such ions too stable. An anion counts only if it holds its electron, in ωB97M-V and at its own structure, since the energy of one that doesn't depends on the basis.", "CCSD(T)": "On BHandHLYP's determinant of the same state, in x2c-QZVPPall with diffuse s to f functions (on H, x2c-TZVPPall with diffuse s and p). The empty orbitals are cut to the natural ones with fillings over about 10⁻⁴, and MP2 adds the rest. The valence is correlated, with the outer core of groups 1 to 12 and the filled d shell of groups 13 and 14. It isn't extrapolated to a complete basis.", "shared_terms": "Every method's value includes the same spin–orbit shift, from two-component X2C with Boettger's screening, in a split-valence basis, with 30% exact and 70% non-collinear Slater exchange, whose spin part is scaled where a transition metal's spin would otherwise change. In tests that scaling itself lowered a state by up to 0.14 eV (2% of an ionisation energy), and which states had it isn't recorded. The shift can also miss much of a degenerate level's lowering, which matters most in small radicals of heavy metals. Adiabatic values and thresholds are for 0 K, with the same unscaled zero-point energies. Vertical ones have none. An affinity is positive where the anion lies below the neutral.", "neutrals_whose_search_was_refined_in_PBE0-D3(BJ)_in_dft": ["CO"]}, "checks_against_measurements": ["On 24 measured vertical ionisation energies of transition metals' compounds (d⁰ and d¹⁰ halides and oxides, metallocenes and two carbonyls), ωB97M-V is off by a mean of 0.22 eV (2.3%), which passes the limit of 5% that was set beforehand, as do its trends. It had no case like this one, so this counts as unchecked.", "On 23 measured adiabatic ionisation energies of transition metals' compounds (small oxides, carbonyls, Cp compounds and three monofluorides), ωB97M-V is off by a mean of 0.22 eV (2.9%), which passes the limit of 5% that was set beforehand, as do its trends. It had no case like this one, so this counts as unchecked.", "On 36 measured adiabatic electron affinities of transition metals' compounds (mostly oxides and carbonyls, with only two halides), ωB97M-V is off by a mean of 0.20 eV (9.8%), which passes the limit of 12% that was set beforehand, as do its trends. It had no case like this one, so this counts as unchecked.", "On 14 measured vertical detachment energies (two thirds of them of metal halides' closed-shell anions), ωB97M-V is off by a mean of 0.13 eV (2.7%), but that is too few to judge. It gave no value for 1 more. Its mean signed error is -2.0%, and its largest is 0.22 eV. Its differences between related molecules are 17% off, and 5 of the 5 that are clearly not zero have the right sign. The other methods' mean errors are PBE0-D3(BJ) 11.1% on 14, r²SCAN-D4 15.0% on 14, B2GP-PLYP-D3(BJ) 5.4% on 14, CCSD(T) 1.2% on 14.", "On 16 measured thresholds of dissociative ionisation (of halomethanes, three hydrides and three carbonyls), ωB97M-V is off by a mean of 0.25 eV (2.1%), which passes the limit of 3% that was set beforehand, as do its trends. It had no case like this one, so this counts as unchecked.", "Vertical affinities and the other thresholds have no check of their own."], "check_of_the_search": "120 of these molecules, of up to 25 atoms, were drawn at random and calculated again from other starts, with twice the search. Of 63 main-group ones, 59 kept their ionisation energies and adiabatic affinity within 0.05 eV (about 0.5% of an ionisation energy), and in 1 a value changed by over 0.2 eV or only one search found the ion. Of 57 with a transition metal, 54 kept their ionisation energies and adiabatic affinity within 0.05 eV (about 0.5% of an ionisation energy), and in none a value changed by over 0.2 eV or only one search found the ion.", "check_in_a_second_code": "Psi4 1.11 repeated ωB97M-V's single points for 56 small molecules drawn at random, from its own first guess and with no search for the electronic state. Of 99 adiabatic ionisation energies and affinities, 88 agree within 0.02 eV (about 0.2% of an ionisation energy, or 1% of an affinity), and 9 differ by over 0.1 eV. In 8 of those Psi4's total energies are the higher, as they would be if it stopped in a higher state. The median difference is 0.3 meV. ", "doubts": ["Some of these results are doubtful; see the notes after them."], "ionisation": {"vertical_ionisation_energy": {"eV": {"ωB97M-V": 8.74, "PBE0-D3(BJ)": 8.78, "r²SCAN-D4": 8.69, "B2GP-PLYP-D3(BJ)": 8.65, "CCSD(T)": 8.66}, "agreement": "They agree on its sign, and span 0.13 eV (1% of ωB97M-V's).", "of_which_eV": {"spin–orbit": -0.02}}, "adiabatic_ionisation_energy": {"eV": {"ωB97M-V": 8.3, "PBE0-D3(BJ)": 8.45, "r²SCAN-D4": 8.47, "B2GP-PLYP-D3(BJ)": 8.34, "CCSD(T)": 8.34}, "agreement": "They agree on its sign, and span 0.17 eV (2% of ωB97M-V's).", "of_which_eV": {"zero-point": 0.0, "spin–orbit": 0.0}}, "the_ion's_relaxation_from_the_neutral's_structure_in_ωB97M-V_eV": -0.46, "the_orbital_that_is_emptied_in_ωB97M-V": {"percent_on": {"Mo 4d": 46, "Cl 3p": 26, "C 2p": 12, "O 2p": 12}, "rms_radius_Å": 1.9, "without_that_electron_it_is_a": "doublet"}}, "attachment": {"vertical_electron_affinity": {"eV": {"ωB97M-V": 2.33, "PBE0-D3(BJ)": 2.39, "r²SCAN-D4": 2.37, "B2GP-PLYP-D3(BJ)": 2.57, "CCSD(T)": 2.5}, "agreement": "They agree on its sign, and span 0.24 eV (10% of ωB97M-V's).", "of_which_eV": {"spin–orbit": 0.0}}, "adiabatic_electron_affinity": {"eV": {"ωB97M-V": 2.74, "PBE0-D3(BJ)": 2.82, "r²SCAN-D4": 2.83, "B2GP-PLYP-D3(BJ)": 3.04, "CCSD(T)": 2.97}, "agreement": "They agree on its sign, and span 0.30 eV (11% of ωB97M-V's).", "of_which_eV": {"zero-point": 0.01, "spin–orbit": 0.0}}, "anion's_vertical_detachment_energy": {"eV": {"ωB97M-V": 3.2, "PBE0-D3(BJ)": 3.2, "r²SCAN-D4": 3.13, "B2GP-PLYP-D3(BJ)": 3.4, "CCSD(T)": 3.33}, "agreement": "They agree on its sign, and span 0.27 eV (8% of ωB97M-V's).", "of_which_eV": {"spin–orbit": 0.0}}, "the_ion's_relaxation_from_the_neutral's_structure_in_ωB97M-V_eV": -0.41, "the_extra_electron's_orbital_in_the_relaxed_anion_in_ωB97M-V": {"percent_on": {"Mo 4d": 47, "O 2p": 18, "C 2p": 16, "Cl 3p": 15, "beyond the free atoms' filled and partly filled shells": 4}, "rms_radius_Å": 1.9, "without_that_electron_it_is_a": "triplet"}}, "breaking": {"a_threshold_is": "The least energy that an electron has to bring, for two parts at rest in their lowest forms. An ion can appear later than that, since no barrier or rate of breaking is calculated, and attachment happens only at the molecule's resonances, which aren't calculated either. A negative threshold means that the step gives out energy. To break a bond into neutrals or an ion pair, an electron usually has to excite the molecule first, which can take several eV more than the energy given. Only the breaks that are listed were calculated, and another, such as one within a ligand or the loss of H2 or HX, may need less.", "breaks": [{"parts": [{"species": "MoCl(CO)2", "name": "dicarbonylchloromolybdenum", "spins": {"MoCl(CO)2": "quartet", "MoCl(CO)2⁺": "triplet", "MoCl(CO)2⁻": "triplet"}, "in_ωB97M-V_eV": {"adiabatic ionisation energy": 7.79, "adiabatic electron affinity": 2.27}}, {"species": "Cl", "name": "chlorine atom", "spins": {"Cl": "doublet", "Cl⁺": "triplet", "Cl⁻": "singlet"}, "in_ωB97M-V_eV": {"adiabatic ionisation energy": 12.99, "adiabatic electron affinity": 3.59}}], "thresholds": [{"bond dissociation energy at 0 K": "MoCl2(CO)2 → MoCl(CO)2 + Cl", "eV": {"ωB97M-V": 3.99, "PBE0-D3(BJ)": 4.02, "r²SCAN-D4": 4.2, "B2GP-PLYP-D3(BJ)": 4.07, "CCSD(T)": 3.96}, "agreement": "They agree on its sign, and span 0.24 eV (6% of ωB97M-V's).", "of_which_eV": {"zero-point": -0.05, "spin–orbit": -0.04}}, {"dissociative ionisation": "e⁻ + MoCl2(CO)2 → MoCl(CO)2⁺ + Cl + 2 e⁻", "eV": {"ωB97M-V": 11.78, "PBE0-D3(BJ)": 11.93, "r²SCAN-D4": 12.11, "B2GP-PLYP-D3(BJ)": 11.94, "CCSD(T)": 11.88}, "agreement": "They agree on its sign, and span 0.33 eV (3% of ωB97M-V's).", "of_which_eV": {"zero-point": -0.03, "spin–orbit": -0.04}, "dissociation_energy_of_MoCl2(CO)2⁺_into_these_in_ωB97M-V_eV": 3.49}, {"dissociative ionisation": "e⁻ + MoCl2(CO)2 → MoCl(CO)2 + Cl⁺ + 2 e⁻", "eV": {"ωB97M-V": 16.97, "PBE0-D3(BJ)": 16.99, "r²SCAN-D4": 17.23, "B2GP-PLYP-D3(BJ)": 16.95, "CCSD(T)": 16.86}, "agreement": "They agree on its sign, and span 0.37 eV (2% of ωB97M-V's).", "of_which_eV": {"zero-point": -0.05, "spin–orbit": -0.01}, "dissociation_energy_of_MoCl2(CO)2⁺_into_these_in_ωB97M-V_eV": 8.68}, {"dissociative attachment": "e⁻ + MoCl2(CO)2 → MoCl(CO)2⁻ + Cl", "eV": {"ωB97M-V": 1.71, "PBE0-D3(BJ)": 1.57, "r²SCAN-D4": 1.66, "B2GP-PLYP-D3(BJ)": 1.37, "CCSD(T)": 1.39}, "agreement": "They agree on its sign, and span 0.34 eV (20% of ωB97M-V's).", "of_which_eV": {"zero-point": -0.04, "spin–orbit": -0.04}, "dissociation_energy_of_MoCl2(CO)2⁻_into_these_in_ωB97M-V_eV": 4.45}, {"dissociative attachment": "e⁻ + MoCl2(CO)2 → MoCl(CO)2 + Cl⁻", "eV": {"ωB97M-V": 0.4, "PBE0-D3(BJ)": 0.5, "r²SCAN-D4": 0.63, "B2GP-PLYP-D3(BJ)": 0.56, "CCSD(T)": 0.44}, "agreement": "They agree on its sign, and span 0.23 eV (58% of ωB97M-V's).", "of_which_eV": {"zero-point": -0.05, "spin–orbit": 0.0}, "dissociation_energy_of_MoCl2(CO)2⁻_into_these_in_ωB97M-V_eV": 3.14}, {"ion pair": "e⁻ + MoCl2(CO)2 → MoCl(CO)2⁺ + Cl⁻ + e⁻", "eV": {"ωB97M-V": 8.19, "PBE0-D3(BJ)": 8.41, "r²SCAN-D4": 8.54, "B2GP-PLYP-D3(BJ)": 8.43, "CCSD(T)": 8.36}, "agreement": "They agree on its sign, and span 0.35 eV (4% of ωB97M-V's).", "of_which_eV": {"zero-point": -0.03, "spin–orbit": 0.0}}]}, {"parts": [{"species": "MoCl2(CO)", "name": "carbonyldichloromolybdenum", "spins": {"MoCl2(CO)": "quintet", "MoCl2(CO)⁺": "quartet", "MoCl2(CO)⁻": "quartet"}, "in_ωB97M-V_eV": {"adiabatic ionisation energy": 8.17, "adiabatic electron affinity": 2.39}}, {"species": "CO", "name": "carbon monoxide", "spins": {"CO": "singlet", "CO⁺": "doublet"}, "in_ωB97M-V_eV": {"adiabatic ionisation energy": 14.21}, "notes": ["No form of CO⁻ was found that holds its electron and lies less than 1 eV above CO, in ωB97X-D3(BJ) and without zero-point energy."]}], "thresholds": [{"bond dissociation energy at 0 K": "MoCl2(CO)2 → MoCl2(CO) + CO", "eV": {"ωB97M-V": 1.56, "PBE0-D3(BJ)": 1.92, "r²SCAN-D4": 2.13, "B2GP-PLYP-D3(BJ)": 1.96, "CCSD(T)": 1.7}, "agreement": "They agree on its sign, and span 0.57 eV (37% of ωB97M-V's).", "of_which_eV": {"zero-point": -0.11, "spin–orbit": 0.0}}, {"dissociative ionisation": "e⁻ + MoCl2(CO)2 → MoCl2(CO)⁺ + CO + 2 e⁻", "eV": {"ωB97M-V": 9.73, "PBE0-D3(BJ)": 10.11, "r²SCAN-D4": 10.27, "B2GP-PLYP-D3(BJ)": 10.04, "CCSD(T)": 9.87}, "agreement": "They agree on its sign, and span 0.54 eV (6% of ωB97M-V's).", "of_which_eV": {"zero-point": -0.09, "spin–orbit": 0.0}, "dissociation_energy_of_MoCl2(CO)2⁺_into_these_in_ωB97M-V_eV": 1.44}, {"dissociative ionisation": "e⁻ + MoCl2(CO)2 → MoCl2(CO) + CO⁺ + 2 e⁻", "eV": {"ωB97M-V": 15.77, "PBE0-D3(BJ)": 15.89, "r²SCAN-D4": 15.96, "B2GP-PLYP-D3(BJ)": 15.98, "CCSD(T)": 15.7}, "agreement": "They agree on its sign, and span 0.28 eV (2% of ωB97M-V's).", "of_which_eV": {"zero-point": -0.1, "spin–orbit": 0.0}, "dissociation_energy_of_MoCl2(CO)2⁺_into_these_in_ωB97M-V_eV": 7.48}, {"dissociative attachment": "e⁻ + MoCl2(CO)2 → MoCl2(CO)⁻ + CO", "eV": {"ωB97M-V": -0.84, "PBE0-D3(BJ)": -0.53, "r²SCAN-D4": -0.37, "B2GP-PLYP-D3(BJ)": -0.51, "CCSD(T)": -0.86}, "agreement": "They agree on its sign, and span 0.49 eV (58% of ωB97M-V's).", "of_which_eV": {"zero-point": -0.11, "spin–orbit": 0.0}, "dissociation_energy_of_MoCl2(CO)2⁻_into_these_in_ωB97M-V_eV": 1.9}, {"ion pair": "e⁻ + MoCl2(CO)2 → MoCl2(CO)⁻ + CO⁺ + e⁻", "eV": {"ωB97M-V": 13.38, "PBE0-D3(BJ)": 13.44, "r²SCAN-D4": 13.46, "B2GP-PLYP-D3(BJ)": 13.51, "CCSD(T)": 13.14}, "agreement": "They agree on its sign, and span 0.37 eV (3% of ωB97M-V's).", "of_which_eV": {"zero-point": -0.11, "spin–orbit": 0.0}}]}], "notes": ["In ωB97M-V the lowest dissociative ionisation here is e⁻ + MoCl2(CO)2 → MoCl2(CO)⁺ + CO + 2 e⁻, at 9.73 eV. It's the lowest in the other methods too.", "In ωB97M-V the lowest dissociative attachment here is e⁻ + MoCl2(CO)2 → MoCl2(CO)⁻ + CO, at -0.84 eV. It's the lowest in the other methods too."]}, "structures": [{"species": "MoCl2(CO)2", "spin": "triplet", "⟨S²⟩_in_ωB97M-V": 2.01, "spins_relaxed": ["singlet", "triplet", "quintet"], "electronic_energies_of_other_low_spins_over_this_one_eV": {"singlet": {"ωB97M-V": 0.23, "PBE0-D3(BJ)": 0.21, "r²SCAN-D4": 0.2, "B2GP-PLYP-D3(BJ)": 0.19, "note": "This is a mixture of spins (⟨S²⟩ is 1.00 in ωB97M-V), so the pure singlet's gap may differ much. It's probably about twice as large."}}, "starts_relaxed": {"by the learned potential": 54, "by DFT": 16}, "in_ωB97X-D3(BJ)": {"parts": [{"part": "Mo", "count": 1, "Hirshfeld_charge_e": 0.52, "Hirshfeld_spin": 1.25}, {"part": "Cl", "count": 2, "distances_Å": {"Mo–Cl": 2.28}, "Hirshfeld_charge_e": -0.23, "Hirshfeld_spin": 0.17}, {"part": "CO", "count": 2, "distances_Å": {"Mo–C": 1.958}, "Hirshfeld_charge_e": -0.03, "Hirshfeld_spin": 0.2}], "angles_degrees": {"C–Mo–C": [87], "C–Mo–Cl": [105], "Cl–Mo–Cl": [138]}, "zero_point_energy_eV": 0.506, "harmonic_wavenumbers_cm⁻¹": "63 64 78 85 102 366 374 381 415 435 464 490 629 2079 2143", "atoms_Å": "Mo 0.000 0.000 0.000; Cl -0.224 1.534 -1.672; Cl -0.842 -0.383 2.084; C 1.930 -0.280 0.174; O 3.052 -0.455 0.269; C -0.065 -1.737 -0.900; O -0.090 -2.750 -1.423"}}, {"species": "MoCl2(CO)2⁺", "spin": "doublet", "⟨S²⟩_in_ωB97M-V": 0.75, "spins_relaxed": ["doublet", "quartet"], "electronic_energies_of_other_low_spins_over_this_one_eV": {"quartet": {"ωB97M-V": 0.3, "PBE0-D3(BJ)": 0.44, "r²SCAN-D4": 0.58, "B2GP-PLYP-D3(BJ)": 0.47}}, "starts_relaxed": {"by the learned potential": 40, "by DFT": 17}, "in_ωB97X-D3(BJ)": {"parts": [{"part": "Mo", "count": 1, "Hirshfeld_charge_e": 0.67, "Hirshfeld_spin": 0.7}, {"part": "Cl", "count": 2, "distances_Å": {"Mo–Cl": 2.181}, "Hirshfeld_charge_e": -0.01, "Hirshfeld_spin": 0.11}, {"part": "CO", "count": 2, "distances_Å": {"Mo–C": 2.059}, "Hirshfeld_charge_e": 0.18, "Hirshfeld_spin": 0.04}], "angles_degrees": {"C–Mo–C": [96], "C–Mo–Cl": [107, 108], "Cl–Mo–Cl": [126]}, "zero_point_energy_eV": 0.509, "harmonic_wavenumbers_cm⁻¹": "30 67 76 82 100 336 351 363 375 390 472 508 551 2232 2280", "atoms_Å": "Mo 0.000 0.000 0.000; Cl -0.341 1.491 -1.554; Cl -1.001 -0.069 1.936; C 2.028 -0.144 0.325; O 3.132 -0.184 0.519; C -0.221 -1.847 -0.869; O -0.387 -2.846 -1.349"}}, {"species": "MoCl2(CO)2⁻", "spin": "doublet", "⟨S²⟩_in_ωB97M-V": 0.75, "spins_relaxed": ["doublet", "quartet", "sextet"], "starts_relaxed": {"by the learned potential": 44, "by DFT": 12}, "in_ωB97X-D3(BJ)": {"parts": [{"part": "Mo", "count": 1, "Hirshfeld_charge_e": 0.35, "Hirshfeld_spin": 0.73}, {"part": "Cl", "count": 2, "distances_Å": {"Mo–Cl": 2.378}, "Hirshfeld_charge_e": -0.39, "Hirshfeld_spin": 0.06}, {"part": "CO", "count": 2, "distances_Å": {"Mo–C": 1.888}, "Hirshfeld_charge_e": -0.29, "Hirshfeld_spin": 0.08}], "angles_degrees": {"C–Mo–C": [75], "C–Mo–Cl": [108], "Cl–Mo–Cl": [135]}, "zero_point_energy_eV": 0.495, "harmonic_wavenumbers_cm⁻¹": "57 61 72 84 117 306 345 415 459 481 506 574 674 1837 1999", "atoms_Å": "Mo 0.000 0.000 0.000; Cl 0.732 1.117 -1.967; Cl -1.182 0.663 1.954; C 1.359 -1.199 0.527; O 2.163 -1.988 0.831; C -0.642 -1.701 -0.506; O -0.984 -2.779 -0.794"}}], "notes_on_the_results": {"doubts": ["The methods disagree on the spin of MoCl(CO)2: the doublet is lower in B2GP-PLYP-D3(BJ), by up to 0.02 eV. The relaxed MoCl(CO)2 is taken as the quartet in every method.", "The quintet of MoCl(CO)2⁺ lies too close to its triplet to be sure of its spin.", "The methods disagree on the spin of MoCl2(CO): the triplet is lower in B2GP-PLYP-D3(BJ), by up to 0.05 eV. The relaxed MoCl2(CO) is taken as the quintet in every method."]}, "run_times": ["search over shapes, conformers and spins, with the learned potential OrbMol-v2, 3 runs (5 to 7 atoms): 22 to 36 s each on 4 vCPUs (AMD EPYC).", "ωB97X-D3(BJ) relaxations of a neutral species, with its vibrations, and its single points in four functionals and with spin–orbit coupling, and its ions at that structure, its Hartree–Fock orbitals and its dipole in small fields, in PySCF, 2 runs (6 to 7 atoms): 1,516 to 2,705 s each on 8 vCPUs (AMD EPYC).", "CCSD(T) in a quadruple-zeta basis, in PySCF, 6 runs (7 atoms): 1,914 to 4,124 s each on 32 vCPUs (AMD EPYC, Intel Xeon).", "search over the ions' shapes, conformers and spins, with the learned potential OrbMol-v2, 3 runs (5 to 7 atoms): 31 to 41 s each on 4 vCPUs (AMD EPYC, Intel Xeon).", "ωB97X-D3(BJ) relaxations of a cation, with its vibrations, and its single points in four functionals and with spin–orbit coupling, in PySCF, 2 runs (6 to 7 atoms): 1,605 to 1,615 s each on 8 vCPUs (AMD EPYC).", "ωB97X-D3(BJ) relaxations of an anion, with its vibrations, and its single points in four functionals and with spin–orbit coupling, in PySCF, 2 runs (6 to 7 atoms): 1,537 to 1,561 s each on 8 vCPUs (AMD EPYC, Intel Xeon).", "CCSD(T) in a quadruple-zeta basis, in PySCF, 12 runs (5 to 6 atoms): 793 to 3,439 s each on 16 vCPUs (AMD EPYC, Intel Xeon).", "ωB97X-D3(BJ) relaxations of a neutral species, with its vibrations, and its single points in four functionals and with spin–orbit coupling, and its ions at that structure, its Hartree–Fock orbitals and its dipole in small fields, in PySCF, 3 runs (1 to 5 atoms): 20 to 2,006 s each on 4 vCPUs (AMD EPYC).", "CCSD(T) in a quadruple-zeta basis, in PySCF, 5 runs (1 to 2 atoms): 6 to 11 s each on 4 vCPUs (AMD EPYC).", "ωB97X-D3(BJ) relaxations of a cation, with its vibrations, and its single points in four functionals and with spin–orbit coupling, in PySCF, 3 runs (1 to 5 atoms): 14 to 1,378 s each on 4 vCPUs (AMD EPYC).", "ωB97X-D3(BJ) relaxations of an anion, with its vibrations, and its single points in four functionals and with spin–orbit coupling, in PySCF, 2 runs (1 to 5 atoms): 13 to 1,876 s each on 4 vCPUs (AMD EPYC, Intel Xeon).", "ωB97X-D3(BJ) relaxations of an anion, in PySCF (2 atoms): 14 s on 4 vCPUs (AMD EPYC)."]}